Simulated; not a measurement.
{"formula": "Cs2CeFe2O6", "space_group": "R-3m", "property": "orbital make-up of the electronic states", "method": {"name": "r²SCAN+U (U = 1 eV on Ce and 2.5 eV on Fe), with Löwdin's projections of the states", "program": "dft", "known_error": "We haven't tested it with a U on an f shell, and without a U another choice of orbitals often changes a share by 10 to 60% of itself, and typically moves a centre by 0.1 eV, or by 0.3 for an early metal's d and 0.7 for a metal's p."}, "notes": ["The DFT code projects the states on free atoms' orbitals, made orthogonal by Löwdin's method, and our own script averages over energy, so counts and shares are approximate.", "A shell's centre is the mean energy of the middle 80% of its filled states, over all its element's atoms, and its marks are the means around their 10% and 90% points. Its count includes its share of the bonds, so a formally empty shell has one too.", "What a shell has below the lowest energy that is counted, as in the 2s bands of N, O and F, is left out, so its count can be short.", "Energies are from the valence-band top, and states are counted down to −12 eV, or −17 for Cs 5p. A shell may have gaps between its marks, so its centre is a mean and needn't be a level. Weight in a distant band can pull a mark far out, and the centre too.", "The U lowers the filled states of the shell that it acts on and raises the empty ones, so these figures depend on its size.", "The shares of the highest filled and the lowest empty state are means over any states that are degenerate with them. Those within 0.3 eV can differ, since a flatter band nearby can outweigh that state.", "The rest of the states lies in shells that aren't named, such as most elements' outer s, or in no orbital, as between the atoms. Most metals' empty p shells aren't projected on, so their neighbours' counts and shares take in part of that weight.", "The empty d shell of Cs isn't projected on, so the other atoms' shares take in part of that weight.", "The d shell of Ce is wide enough to take in part of the neighbours' states, so its weight in the filled states can be too high.", "These states are calculated without spin–orbit coupling, which would split Ce 4f and Cs 5p.", "The remaining notes are on the crystal's structure and ground state.", "In our tests on oxides, the gap in r²SCAN with a U missed measured ones by 0.5 eV on average, and was about as often too wide as too narrow.", "r²SCAN+U can choose the wrong magnetic order, or give one to a crystal that really has none."], "values": {"filled_shells": {"Cs 5p": {"electrons_per_atom": 5.9, "centre_eV": -7.21, "lower_mark_eV": -7.5, "upper_mark_eV": -6.4}, "Ce 5d": {"electrons_per_atom": 1.5, "centre_eV": -2.85, "lower_mark_eV": -5.5, "upper_mark_eV": -1.3}, "Ce 4f": {"electrons_per_atom": 0.9, "centre_eV": -1.47, "lower_mark_eV": -2.8, "upper_mark_eV": -0.2}, "Fe 3d": {"electrons_per_atom": 5.7, "centre_eV": -5.38, "lower_mark_eV": -6.4, "upper_mark_eV": -1.4}, "O 2p": {"electrons_per_atom": 5.0, "centre_eV": -2.03, "lower_mark_eV": -4.1, "upper_mark_eV": -0.7}}, "shares_within_0.3_eV_of_the_valence_band_top_percent": {"O 2p": 72, "Fe 3d": 17, "Ce 4f": 6, "Ce 5d": 1, "the rest": 4}, "shares_within_0.3_eV_of_the_conduction_band_bottom_percent": {"Fe 3d": 71, "Ce 4f": 6, "O 2p": 2, "Ce 5d": 1, "the rest": 20}, "shares_of_the_highest_filled_state_percent": {"O 2p": 72, "Fe 3d": 17, "Ce 4f": 5, "Ce 5d": 1, "the rest": 4}, "shares_of_the_lowest_empty_state_percent": {"Fe 3d": 70, "O 2p": 2, "Ce 5d": 2, "the rest": 26}}, "structure": {"cell": {"a": 6.244, "c": 19.031}, "sites": [["Cs", "6c", 0, 0, 0.2098], ["Ce", "3a", 0, 0, 0], ["Fe", "6c", 0, 0, 0.4028], ["O", "18h", 0.1667, 0.8333, 0.5952]], "relaxed_in": "r²SCAN+U (U = 1 eV on Ce and 2.5 eV on Fe)", "starting_structure": "a calculated one from the Alexandria database"}, "ground_state": {"method": "r²SCAN+U", "program": "dft", "energy_above_hull_meV_per_atom": 253, "magnetic_order": "antiferromagnetic"}, "notes_on_the_results": {"notes": ["The highest energy at which Cs 5p holds most of the states is −6.75 eV, and the next band begins 0.30 eV above that."]}, "run_times": {"this_property": ["r²SCAN+U single point with density of states (22 atoms, 75 k-points, 600-point k-mesh for the density of states, spin-polarised): 2.4 min on 16 vCPUs (Intel Xeon)."]}}